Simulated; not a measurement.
{"property": "migration barrier of a dopant or an impurity", "host": "GaN", "host_structure": "wurtzite", "guest": "W", "defect": "interstitial W", "charge": 2, "unpaired_electrons": 2, "choice_of_charge": "A rough first look in r²SCAN tried the charges +6, +5, +4, +3 and +2. This one was taken as the lowest of those over part of the gap. It needn't be the stable one at a given Fermi level.", "definition": "The highest point of the lowest path that was found on which the guest can travel without end in at least one direction, counted from the defect's lowest form (a form is a relaxed local minimum), at a fixed charge and spin. As for diffusion in equilibrium, the path needn't pass through that form, though a guest that starts there has to get out of it first. The guest may take a host atom's site while that atom stays beside it (within 3.3 Å for the lowest form, unless the path has a lower one, and about 4.7 Å on the way, or 0.3 Å more in the larger cell). It leaves out the energy to form the defect, and any trapping at others.", "method": "Plane-wave PAW DFT in our DFT code, on the host's r²SCAN lattice, with the supercell fixed and all atoms free. Forms were relaxed from many starts and joined by climbing-image elastic bands, in r²SCAN at 420 eV, in 96 sites with one mean-value k-point. The search then went on from its low forms and hops in 300 sites with one mean-value k-point. In all it took 258 relaxations and 247 bands in r²SCAN. r²SCAN's barrier is from single points on the deciding structures, at 520 eV with 2×2×2 k-points. HSE06's adds to each of those the change from r²SCAN to HSE06 in the 96-site cell, where both relaxed the forms and the bands. HSE06 had no search of its own. The number of unpaired electrons was held, and a path on which it changes could be lower. A charged cell has a uniform background, and no correction, which would nearly cancel in a barrier. There is no zero-point, thermal, spin–orbit or added dispersion term.", "known_errors": "Against measured barriers of interstitials, r²SCAN missed 13 in covalent semiconductors, mostly silicon, by 0.11 eV on average (at worst 0.75 too low); 5 of H, Li and He in TiO₂, SnO₂ and In₂O₃ by 0.42 eV on average (at worst 1.15 too low); and 10 loosely measured ones, most in nitrides, by 0.43 eV on average (at worst 1.15 too low). HSE06 did about as well. None was of a halogen or in HfO₂, ZrO₂ or Al₂O₃, and a measured barrier can include trapping or be along a harder direction. The search can miss a lower form or path. A second one, with other random starts and twice the effort, moved 3 of 97 barriers by over 0.1 eV. VASP, on the same structures, came within 0.02 eV of 18 r²SCAN barriers of closed-shell defects in hosts with a gap, on average, and 0.11 at worst.", "migration_barrier_eV": {"r2SCAN": 1.07, "HSE06": 1.16}, "r2SCAN_barrier_is_for_travel": "within the (0 0 1) plane", "directions": {"about": "These are r²SCAN's as relaxed, and those by extent count from form A. Directions and planes are in the conventional cell, and stand for their equivalents, which together may span more dimensions than one path does. All but the lowest had a lighter search, and so are upper bounds.", "r2SCAN_barriers_by_extent_of_travel_eV": {"within the (0 0 1) plane": 1.06, "in all three dimensions": 1.53}}, "path": {"about": "Structures and energies here are r²SCAN's as relaxed, before the final single points, and energies count from form A. A letter stands for all of a form's copies by symmetry, and a hop may be taken either way. Up to five of the lowest forms are listed, with those on the path. Other atoms than those named may lie well off their sites.", "forms": {"A": {"r2SCAN_energy_eV": 0.0, "is": "W 0.7 Å from a site of Ga, with a displaced Ga atom 2.4 Å from it. Nearest to the guest are 3 N at 1.96 to 1.99 Å and 1 Ga at 2.37 Å."}, "B": {"r2SCAN_energy_eV": 0.3, "is": "W between the sites. Nearest to the guest are 6 N at 2.07 to 2.53 Å, 1 Ga at 2.28 Å and 2 Ga at 2.49 Å."}, "C": {"r2SCAN_energy_eV": 0.38, "is": "W on a site of Ga, with a displaced Ga atom 2.4 Å from it. Nearest to the guest are 4 N at 2.02 to 2.12 Å and 1 Ga at 2.44 Å."}, "D": {"r2SCAN_energy_eV": 0.43, "is": "W between the sites. Nearest to the guest are 3 N at 2.02 to 2.07 Å, 1 Ga at 2.36 Å and 1 N at 2.43 Å."}, "E": {"r2SCAN_energy_eV": 0.72, "is": "W 0.6 Å from a site of Ga, with a displaced Ga atom 2.4 Å from it. Nearest to the guest are 3 N at 1.95 to 2.00 Å and 1 Ga at 2.41 Å."}}, "hops": [{"hop": 1, "between": ["A", "C"], "largest_moves": "Ga by 1.0 Å and W by 0.7 Å", "r2SCAN_energies_along_it_eV": [0.0, 0.14, 0.42, 0.41, 0.38]}, {"hop": 2, "between": ["E", "C"], "largest_moves": "Ga by 0.8 Å and W by 0.6 Å", "r2SCAN_energies_along_it_eV": [0.72, 0.8, 1.06, 0.48, 0.38], "is_the_highest": true, "its_moments_or_occupations_change_on_the_way": true}, {"hop": 3, "between": ["B", "E"], "largest_moves": "Ga by 2.0 Å, Ga by 1.1 Å and W by 1.0 Å", "r2SCAN_energies_along_it_eV": [0.3, 0.42, 0.86, 1.04, 0.98, 0.86, 0.72]}, {"hop": 4, "between": ["B", "B"], "largest_moves": "W by 0.7 Å", "r2SCAN_energies_along_it_eV": [0.3, 0.4, 0.64, 0.38, 0.3]}], "a_sequence_of_hops_that_repeats": [1, 2, 3, 4, 3, 2, 1], "at_the_highest_saddle": "Nearest to the guest are 3 N at 1.98 to 2.05 Å, 1 N at 2.35 Å and 1 Ga at 2.42 Å."}, "other_spins_with_energies_over_this_lowest_form": [{"unpaired_electrons": 0, "is_a_closed_shell": true, "lowest_form_eV": {"r2SCAN_in_the_smaller_cell": 0.42}, "top_of_its_path_eV": {"r2SCAN_in_the_smaller_cell": 1.44}}], "r2SCAN_as_relaxed_by_sites_in_the_supercell_eV": {"96": 1.12, "300": 1.06, "96, for the larger cell's form and saddle": 1.11}, "structures": {"about": "The cells are the host's r²SCAN ones. The atoms are those within 4.5 Å of the guest, in Å from it, as r²SCAN relaxed them. The saddle needn't lie beside the lowest form.", "space_group": "P6_3mc (186)", "conventional_cell_ang": [[3.183, 0.0, 0.0], [-1.591, 2.757, 0.0], [0.0, 0.0, 5.183]], "supercell_ang": [[0.0, 0.0, 15.55], [15.915, 0.0, 0.0], [-7.957, 13.783, 0.0]], "lowest_form": ["W 0.00 0.00 0.00", "N -1.70 -0.98 -0.04", "N -0.09 1.98 -0.17", "N 1.67 -1.06 -0.17", "Ga 1.12 0.65 1.99", "N -0.08 -0.05 -2.55", "Ga -0.09 1.90 -2.12", "Ga 1.60 -1.03 -2.12", "Ga -1.74 -1.01 -2.04", "Ga 1.54 2.81 0.57", "Ga 3.20 -0.07 0.57", "Ga -1.69 2.75 0.68", "Ga 1.54 -2.84 0.68", "N -0.03 -0.02 3.32", "Ga -1.66 -2.82 0.69", "Ga -3.27 -0.03 0.69", "N 3.12 1.80 0.00", "N -3.24 1.80 0.03", "N -0.06 -3.71 0.03", "Ga -1.69 -0.97 3.34", "N 1.47 2.61 2.61", "N 3.00 -0.04 2.61", "Ga -0.25 1.94 3.57", "Ga 1.55 -1.18 3.57", "N 1.56 2.75 -2.61", "N 3.16 -0.03 -2.61", "Ga 3.13 1.81 -1.97", "N 1.52 -2.83 2.64", "N -1.70 2.73 2.64", "N 1.52 -2.86 -2.62", "N -1.71 2.75 -2.62", "N -1.66 -2.78 2.64", "N -3.24 -0.04 2.64", "N -1.67 -2.83 -2.58", "N -3.29 -0.03 -2.58", "Ga -0.07 -3.73 -1.93", "Ga -3.27 1.80 -1.93"], "highest_saddle": ["W 0.00 0.00 0.00", "N -0.10 1.80 -0.83", "N -0.09 -0.22 1.98", "N 1.41 -1.22 -0.84", "N -1.77 -1.23 -0.95", "Ga -2.30 0.40 0.63", "Ga 2.99 -0.21 -0.14", "Ga 1.53 2.60 -0.13", "Ga -0.14 1.70 2.54", "Ga 1.53 -1.16 2.52", "Ga -1.71 2.67 -0.17", "Ga -0.13 1.65 -2.80", "Ga 1.42 -3.03 -0.14", "Ga 1.45 -1.17 -2.78", "Ga -1.71 -1.21 2.63", "N -0.13 -0.19 -3.40", "N 1.44 2.56 1.82", "Ga -1.76 -3.00 -0.15", "Ga -1.64 -1.23 -2.90", "N 3.05 1.62 -0.80", "N 3.06 -0.22 1.82", "N -1.77 2.56 1.83", "Ga -3.50 -0.40 -1.22", "N 1.44 -2.97 1.81", "N -3.35 1.58 -0.82", "N -1.74 -2.95 1.81", "N -3.31 -0.18 2.06", "N -0.17 -3.92 -0.79", "Ga 3.04 1.62 2.46", "Ga 3.04 1.62 -2.75", "N 1.45 2.56 -3.39"]}, "warnings_in_any_run_including_those_set_aside": {"cutoff_below_recommended": "The cutoff of 420 eV is below the recommended 500 eV.", "changed_orbitals": "An atom's p, d or f electrons moved to other orbitals or atoms between two SCF runs.", "changed_spin": "The magnetic moment of an atom or the cell changed by 0.4 Bohr magnetons between two SCF runs.", "neb_electronic_states": "The barrier may be based on energies from two different electronic states.", "neb_end_point": "The last end point is at least 0.649 eV higher than another geometry on the same side of the energy maximum, so the barrier from this end point is underestimated.", "barrier_in_doubt": "Irregular forces or failed SCFs left it unclear whether the highest-energy image is a first-order saddle point."}, "run_times": ["a first look at one charge, with several r²SCAN relaxations side by side, in our DFT code (97 atoms): 661 s on 16 vCPUs (AMD EPYC).", "a stretch of the search, which is many r²SCAN relaxations and elastic bands, in our DFT code, 10 runs (97 atoms): 3,355 to 6,968 s each on 16 vCPUs (AMD EPYC).", "r²SCAN single point, in our DFT code, 6 runs (97 atoms): 13 to 32 s each on 16 vCPUs (AMD EPYC).", "a stretch of the search, which is many r²SCAN relaxations and elastic bands, in our DFT code, 4 runs (301 atoms): 3,213 to 9,522 s each on 32 vCPUs (AMD EPYC).", "r²SCAN single point, at the higher cutoff and on the finer mesh, in our DFT code, 3 runs (301 atoms): 803 to 1,036 s each on 16 vCPUs (AMD EPYC).", "r²SCAN single point, at the higher cutoff and on the finer mesh, in our DFT code (301 atoms): 797 s on 32 vCPUs (AMD EPYC).", "relaxations in r²SCAN and then in HSE06, in our DFT code (97 atoms): 274 s on 16 vCPUs (AMD EPYC).", "elastic bands in r²SCAN and then in HSE06, with their ends' relaxations, in our DFT code, 2 runs (97 atoms): 1,534 to 2,551 s each on 16 vCPUs (AMD EPYC).", "HSE06 single point, in our DFT code (97 atoms): 162 s on 16 vCPUs (AMD EPYC)."]}